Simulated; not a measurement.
{"formula": "Cu2ZnSnTe2Se2", "space_group": "C2", "property": "a calculation that gave no result", "of": {"calculation": "a switching path"}, "method": {"name": "a switching path, for the crystal as relaxed in r²SCAN+rVV10", "program": "The DFT code for the ground state"}, "notes": ["The remaining notes are on the crystal's structure and ground state.", "r²SCAN+rVV10 puts Cu's and Ag's filled d levels too high, so such a compound's gap is typically 0.6 to 1.1 eV too narrow, and can close."], "structure": {"cell": {"a": 13.128, "b": 5.882, "c": 5.869, "beta": 116.36}, "sites": [["Cu", "4c", 0.25, 0, 0.2766], ["Zn", "2a", 0, 0.5186, 0], ["Sn", "2b", 0, 0.9775, 0.5], ["Te", "4c", 0.1383, 0.2591, 0.8968], ["Se", "4c", 0.1333, 0.7389, 0.3715]], "relaxed_in": "r²SCAN+rVV10", "starting_structure": "a calculated one from the Open Quantum Materials Database"}, "ground_state": {"method": "r²SCAN+rVV10", "program": "dft", "energy_above_hull_meV_per_atom": 36, "magnetic_order": "none"}, "notes_on_the_results": {"notes": ["The polarisation would be the change from a reference, a non-polar structure halfway to the reversed crystal, and each one that DFT was given couldn't be relaxed, or changed too far as it relaxed. The search found only far references, which take a large shear, or a shift of over 1.2 Å for some atom or 0.56 Å as a root mean square. A real crystal may well not switch by so long a route. Of six far references that were found, DFT was given only the nearest two. In r²SCAN+rVV10 the crystal's own gap is only 0.07 eV, under our limit of 0.15 eV, below which a Berry phase may not be converged."]}, "run_times": {"this_calculation": ["The learned potential PET-OMat, screening of polarisation-switching paths (8 atoms, 6 paths): 19 s on 4 vCPUs (AMD EPYC).", "r²SCAN+rVV10 relaxation, 6 runs (8 atoms): from 17 s (288 k-points, 8 steps) to 39 s (200 k-points, 17 steps) on 16 vCPUs (AMD EPYC), summing to 2.5 min.", "r²SCAN+rVV10 single point (8 atoms, 525 k-points): 11 s on 16 vCPUs (AMD EPYC).", "Together these used 44 vCPU-minutes."]}}